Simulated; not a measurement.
{"formula": "MnFeRuAs", "space_group": "F-43m", "property": "band gap", "method": {"name": "HSE06, without phonons or spin–orbit coupling", "program": "dft", "known_error": "In our tests HSE06 closed several narrow gaps, of up to 0.3 eV, and an optical one of 0.75 eV. A zero can also be false where the real crystal has a lower symmetry."}, "notes": ["The run keeps the crystal's symmetry, so it could miss a gap that needs orbitals or charges to order.", "The remaining notes are on the crystal's structure and ground state.", "r²SCAN puts the magnetic metals Cr, Fe and Co too low in energy beside many of their compounds, so one that has been made can seem unstable, most of all where that element is among its competing phases.", "r²SCAN can give a metal moments that are too large, or that the real one lacks, and can choose the wrong order."], "caution": "The crystal's structure or ground state is in some doubt; see the notes after the results.", "structure": {"cell": {"a": 5.904}, "sites": [["Mn", "4a", 0, 0, 0], ["Fe", "4c", 0.25, 0.25, 0.25], ["Ru", "4d", 0.75, 0.75, 0.75], ["As", "4b", 0.5, 0.5, 0.5]], "relaxed_in": "r²SCAN", "starting_structure": "a calculated one from the Open Quantum Materials Database"}, "values": {"band_gap_eV": 0.0}, "ground_state": {"method": "r²SCAN", "program": "dft", "energy_above_hull_meV_per_atom": 233, "band_gap_eV": 0.0, "magnetic_order": "antiferromagnetic"}, "notes_on_the_results": {"notes": ["The remaining notes are on the crystal's structure and ground state.", "In its magnetic order, a distortion strains the crystal by up to 1.5% and shifts atoms by up to 0.05 Å, which is averaged out in the structure that is given."]}, "run_times": {"this_property": ["HSE06 single point with band energies (8 atoms, 196 k-points, bands at 5 k-points, spin-polarised): 92 s on 16 vCPUs (Intel Xeon).", "HSE06 single point (8 atoms, 196 k-points, spin-polarised): 46 s on 16 vCPUs (Intel Xeon).", "Together these used 37 vCPU-minutes."]}}